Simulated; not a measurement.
{"formula": "Ba6HfO8", "space_group": "Fm-3m", "property": "phonon spectrum", "method": {"name": "harmonic phonons by finite displacements in r²SCAN", "program": "The DFT code for the forces and phonopy 4.13 for the interpolation, with our own scripts for the force constants and sums", "known_error": "In our tests of r²SCAN on insulators without moments, the highest optical frequency at Γ, without any longitudinal shift, was typically 1.3% from the measured one (91 crystals) and the entropy at 298 K 1.2% (62), with nine in ten within about 6 and 4%, but one soft polar mode was 30% too low."}, "notes": ["The force constants are from frozen waves at 3 distinct wavevectors, on a superlattice that is at least 15 Å across.", "The LO–TO splitting is from Born charges and ε∞ found by perturbation theory with r²SCAN.", "The sums over the modes are given whether or not the crystal survives to each temperature, and leave out anharmonicity and thermal expansion.", "An instability between the calculated wavevectors could be missed, as could a weak one to a uniform strain.", "The Debye temperature is that of a Debye spectrum with the same mean frequency, and can lie far from the usual one, which rests on the sound waves.", "The dispersion's lines are in the reciprocal axes of the conventional cell, and run from Γ up to the wave that doubles the primitive cell. A point with * is interpolated, which is least sure for the lowest branches, and can make a real mode imaginary. At ζ = 0 the longitudinal modes have their shift for that direction.", "The values leave out spin–orbit coupling.", "The remaining notes are on the crystal's structure and ground state.", "The gap in r²SCAN is typically 20 to 30% too narrow, by our tests."], "structure": {"cell": {"a": 10.761}, "sites": [["Ba", "24d", 0, 0.25, 0.25], ["Hf", "4a", 0, 0, 0], ["O", "8c", 0.25, 0.25, 0.25], ["O", "24e", 0.1992, 0, 0]], "relaxed_in": "r²SCAN", "starting_structure": "a calculated one from the Alexandria database"}, "values": {"has_imaginary_modes": false, "highest_frequency_cm-1": 555, "optical_frequencies_at_gamma_cm-1": [25, 25, 25, 78, 78, 78, 84, 84, 88, 88, 88, 111, 111, 111, 140, 140, 140, 179, 184, 184, 184, 216, 216, 216, 231, 231, 231, 255, 255, 255, 292, 292, 292, 344, 344, 344, 378, 378, 429, 429, 429, 555], "frequencies_at_zone_boundary_cm-1": {"X": [33, 45, 45, 66, 66, 80, 80, 83, 83, 84, 91, 103, 108, 117, 117, 120, 130, 130, 133, 146, 156, 175, 175, 199, 199, 212, 223, 240, 240, 260, 260, 297, 311, 311, 325, 348, 348, 352, 364, 398, 398, 404, 408, 411, 554], "L": [38, 40, 40, 57, 57, 72, 77, 77, 88, 100, 100, 102, 102, 108, 108, 120, 128, 139, 139, 146, 154, 203, 203, 203, 235, 235, 240, 240, 242, 246, 252, 252, 274, 332, 332, 354, 354, 356, 356, 358, 391, 391, 426, 455, 554]}, "dispersion_cm-1": {"(ζ, 0, 0)": {"ζ = 0": [0, 0, 0, 25, 25, 25, 78, 78, 78, 84, 84, 88, 88, 90, 111, 111, 112, 140, 140, 160, 179, 184, 184, 216, 216, 216, 219, 231, 231, 231, 255, 255, 292, 292, 292, 344, 344, 344, 378, 378, 429, 429, 429, 460, 555], "ζ = 1/2*": [31, 36, 36, 45, 45, 69, 78, 78, 84, 85, 93, 93, 94, 104, 108, 108, 128, 138, 138, 163, 167, 193, 193, 200, 200, 228, 235, 235, 257, 258, 258, 260, 271, 296, 296, 348, 349, 349, 373, 379, 416, 417, 417, 449, 555], "ζ = 1": [33, 45, 45, 66, 66, 80, 80, 83, 83, 84, 91, 103, 108, 117, 117, 120, 130, 130, 133, 146, 156, 175, 175, 199, 199, 212, 223, 240, 240, 260, 260, 297, 311, 311, 325, 348, 348, 352, 364, 398, 398, 404, 408, 411, 554]}, "(ζ, ζ, 0)": {"ζ = 0": [0, 0, 0, 25, 25, 25, 78, 78, 78, 84, 84, 88, 88, 90, 111, 111, 112, 140, 140, 160, 179, 184, 184, 216, 216, 216, 219, 231, 231, 231, 255, 255, 292, 292, 292, 344, 344, 344, 378, 378, 429, 429, 429, 460, 555], "ζ = 1/2*": [36, 45, 50, 51, 54, 74, 81, 81, 83, 91, 94, 98, 102, 107, 111, 115, 134, 135, 140, 153, 156, 198, 202, 202, 206, 232, 237, 239, 244, 249, 263, 267, 288, 305, 316, 351, 353, 353, 366, 382, 382, 405, 422, 448, 554], "ζ = 1": [33, 45, 45, 66, 66, 80, 80, 83, 83, 84, 91, 103, 108, 117, 117, 120, 130, 130, 133, 146, 156, 175, 175, 199, 199, 212, 223, 240, 240, 260, 260, 297, 311, 311, 325, 348, 348, 352, 364, 398, 398, 404, 408, 411, 554]}, "(ζ, ζ, ζ)": {"ζ = 0": [0, 0, 0, 25, 25, 25, 78, 78, 78, 84, 84, 88, 88, 90, 111, 111, 112, 140, 140, 160, 179, 184, 184, 216, 216, 216, 219, 231, 231, 231, 255, 255, 292, 292, 292, 344, 344, 344, 378, 378, 429, 429, 429, 460, 555], "ζ = 1/4*": [31, 31, 32, 40, 40, 60, 75, 81, 81, 89, 89, 94, 94, 100, 115, 115, 119, 139, 139, 158, 169, 204, 204, 209, 216, 216, 230, 236, 236, 237, 264, 264, 285, 288, 288, 348, 348, 350, 377, 377, 413, 413, 428, 457, 555], "ζ = 1/2": [38, 40, 40, 57, 57, 72, 77, 77, 88, 100, 100, 102, 102, 108, 108, 120, 128, 139, 139, 146, 154, 203, 203, 203, 235, 235, 240, 240, 242, 246, 252, 252, 274, 332, 332, 354, 354, 356, 356, 358, 391, 391, 426, 455, 554]}}, "density_of_states": {"bin_width_cm-1": 40, "percent_of_modes": [4, 12, 19, 11, 5, 11, 10, 4, 10, 6, 5, 1, 0, 2]}, "mean_frequency_cm-1": 210, "mean_frequency_by_element_cm-1": {"Ba": 96, "Hf": 146, "O": 303}, "debye_temperature_of_the_mean_frequency_K": 402, "widest_gap_cm-1": 94, "branch_groups": [{"branches": 44, "range_cm-1": [0, 460], "kinetic_energy_percent": {"O": 52, "Ba": 41}}, {"branches": 1, "range_cm-1": [554, 555], "kinetic_energy_percent": {"O": 99}}], "zero_point_energy_meV_per_atom": 39.0, "vibrational_free_energy_meV_per_atom": {"50 K": 38, "100 K": 34, "200 K": 16, "298 K": -12, "600 K": -139, "1000 K": -367}, "vibrational_entropy_J_per_K_mol_atoms": {"50 K": 4.3, "100 K": 11.3, "200 K": 23.1, "298 K": 31.6, "600 K": 48.1, "1000 K": 60.6}, "isochoric_heat_capacity_J_per_K_mol_atoms": {"50 K": 7.1, "100 K": 13.6, "200 K": 20.1, "298 K": 22.4, "600 K": 24.2, "1000 K": 24.7}, "isochoric_specific_heat_at_298_K_J_per_g_K": 0.297, "mean_on_site_force_constant_N_per_m": {"Ba": 92, "Hf": 299, "O": 96}, "rms_displacement_along_one_axis_at_298_K_Å": {"Ba": 0.106, "Hf": 0.067, "O": 0.097}, "rms_displacement_along_one_axis_at_0_K_Å": {"Ba": 0.04, "Hf": 0.029, "O": 0.063}}, "ground_state": {"method": "r²SCAN", "program": "dft", "energy_above_hull_meV_per_atom": 67, "magnetic_order": "none"}, "notes_on_the_results": {"notes": ["The optical frequencies at Γ are without the shift of the longitudinal modes, which takes none above the highest.", "The zone's boundary is listed only where a wave doubles the cell. The softest mode there has 100% of its kinetic energy on Ba, and moves the atoms mostly across the wavevector. Ba moves furthest."]}, "run_times": {"this_property": ["r²SCAN single point, 7 runs (15 atoms, 4×4×4 k-mesh): 14 to 43 s each on 4 vCPUs (AMD EPYC), summing to 4.4 min.", "r²SCAN single point, 11 runs (30 atoms, 32 k-points): 22 to 34 s each on 16 vCPUs (AMD EPYC), summing to 5.0 min.", "r²SCAN DFPT permittivity and Born charges with their ground state (15 atoms, 4×4×4 k-mesh, further k-points of its own for the field's response): 12 s on 16 vCPUs (AMD EPYC).", "phonopy, phonon spectrum and thermal properties from given force constants (15 atoms): 3 s on 4 vCPUs (AMD EPYC).", "phonopy, phonon density of states from given force constants (15 atoms): 2 s on 4 vCPUs (AMD EPYC).", "phonopy, phonon dispersion from given force constants (15 atoms): 2 s on 4 vCPUs (AMD EPYC).", "Together these used 1.7 vCPU-hours."]}}